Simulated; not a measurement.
{"formula": "FePS3", "space_group": "C2/m", "property": "the optical frequencies, with the atoms that move in each", "method": {"name": "lattice dynamics at Γ, starting from the crystal as relaxed in r²SCAN+rVV10", "program": "our DFT code", "run_in": "r²SCAN+rVV10", "as_run": ["Our DFT code calculated the vibrations at Γ from displacements in r²SCAN+rVV10, for the relaxed crystal, in its magnetic order."], "in_general": "The harmonic frequencies at the zone centre of the primitive cell are calculated in the ground state's own method and magnetic order, for a metal or an insulator. They leave out the longitudinal shift, anharmonicity and the rest of the zone, so they can't show that a crystal is stable. Against 15 or more crystals' measurements, r²SCAN's and HSE06's highest frequency was typically 2 or 3% off, more if soft. Our DFT code gives the force constants, or VASP the forces on displaced atoms, from which our own scripts take them. The scripts impose the crystal's symmetry and the acoustic sum rule, and find the modes."}, "notes": ["Our DFT code calculated the vibrations at Γ from displacements in r²SCAN+rVV10, for the relaxed crystal, in its magnetic order."], "structure": {"cell": {"a": 5.864, "b": 10.304, "c": 6.692, "beta": 107.13}, "sites": [["Fe", "4g", 0, 0.1762, 0], ["P", "4i", 0.4473, 0, 0.8291], ["S", "4i", 0.2381, 0, 0.2394], ["S", "8j", 0.2467, 0.3336, 0.2481]], "relaxed_in": "r²SCAN+rVV10", "starting_structure": "a measured one from the Crystallography Open Database"}, "values": {"lowest_optical_vibration_at_Γ_in_cm⁻¹": 65, "highest_vibration_at_Γ_without_the_longitudinal_shift_in_cm⁻¹": 571}, "notes_on_the_results": {"notes": ["Optical vibrations at Γ in cm⁻¹, each with the element that has the largest share of its kinetic energy: 65 (82% Fe), 101 (74% Fe), 127 (57% S), 157 (55% Fe), 158 (77% S), 158 (43% Fe), 159 (48% Fe), 180 (60% S), 204 (82% S), 206 (49% S), 221 (76% S), 223 (98% S), 226 (82% S), 232 (88% S), 249 (97% S), 255 (87% S), 269 (74% S), 276 (80% S), 282 (83% S), 287 (68% S), 375 (83% S), 438 (76% S), 549 (61% P), 558 (70% P), 561 (59% P), 568 (73% P), 571 (60% P). In a polar crystal these are the transverse frequencies.", "Each element's frequency in cm⁻¹, if one of its atoms moved in every primitive cell, all in step, with the other atoms held, as a root mean square over sites and directions: Fe 154, P 443 and S 287. The root mean square of all the frequencies at Γ, with the three acoustic ones as zero, is 305 cm⁻¹."]}, "run_times": {"this_calculation": ["Our DFT code, r²SCAN+rVV10 finite-difference Γ-point phonons with their ground state (20 atoms, 96 k-points, spin-polarised): 50 min on 16 vCPUs (AMD EPYC)."]}}